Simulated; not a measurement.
{"formula": "Ba3MgPt2O9", "space_group": "P-3m1", "property": "phonon spectrum", "method": {"name": "harmonic phonons by finite displacements in r²SCAN", "program": "The DFT code for the forces and phonopy 4.13 for the interpolation, with our own scripts for the force constants and sums", "known_error": "In our tests on crystals that r²SCAN makes magnetic metals, the highest optical frequency at Γ, without any longitudinal shift, was typically 4% from the measured one and at worst 19% (12 crystals), but it gave a stable ferromagnet (hcp Co) a large imaginary mode in two programs."}, "notes": ["The force constants are from frozen waves at 4 distinct wavevectors, on a superlattice that is at least 11 Å across. The softest waves were calculated again with more k-points.", "The electrons are smeared by 0.15 eV, which weakens any anomaly that comes from the Fermi surface.", "The sums over the modes are given whether or not the crystal survives to each temperature, and leave out anharmonicity, thermal expansion, the electrons' part and the spins' part.", "The k-points can move a metal's low modes far: in our tests a denser mesh raised one by half in one metal, and made a large imaginary one real in another.", "The spectrum is that of this magnetic state, and weak moments that the real metal lacks could hide an instability.", "An instability that the Fermi surface causes between the calculated wavevectors could be missed, as could a weak one to a uniform strain.", "The Debye temperature is that of a Debye spectrum with the same mean frequency, and can lie far from the usual one, which rests on the sound waves.", "The dispersion's lines are in the reciprocal axes of the conventional cell, and run from Γ up to the wave that doubles the primitive cell. A point with * is interpolated, which is least sure for the lowest branches, and can make a real mode imaginary.", "The values leave out spin–orbit coupling.", "The remaining notes are on the crystal's structure and ground state.", "Without a U, r²SCAN can turn an insulating oxide or halide with moments into a metal.", "r²SCAN can give a metal moments that are too large, or that the real one lacks, and can choose the wrong order."], "caution": "Some of these results are doubtful; see the notes after them.", "structure": {"cell": {"a": 5.725, "c": 7.015}, "sites": [["Ba", "1a", 0, 0, 0], ["Ba", "2d", "1/3", "2/3", 0.334], ["Mg", "1b", 0, 0, 0.5], ["Pt", "2d", "1/3", "2/3", 0.83], ["O", "3e", 0.5, 0, 0], ["O", "6i", 0.1719, 0.8281, 0.6722]], "relaxed_in": "r²SCAN", "starting_structure": "a calculated one from the Alexandria database"}, "values": {"has_imaginary_modes": false, "highest_frequency_cm-1": 712, "optical_frequencies_at_gamma_cm-1": [71, 97, 97, 108, 110, 110, 113, 118, 118, 129, 129, 131, 156, 156, 198, 207, 218, 218, 247, 249, 257, 257, 269, 269, 285, 285, 288, 308, 308, 330, 330, 330, 372, 546, 546, 551, 584, 584, 619, 619, 622, 712], "frequencies_at_zone_boundary_cm-1": {"A": [48, 52, 52, 70, 70, 72, 72, 100, 107, 123, 123, 123, 125, 132, 132, 159, 159, 166, 224, 224, 232, 235, 262, 266, 266, 270, 270, 281, 281, 283, 308, 308, 330, 330, 349, 352, 534, 534, 559, 598, 598, 614, 614, 628, 712], "M": [82, 83, 88, 93, 93, 96, 107, 108, 110, 113, 129, 141, 143, 156, 163, 163, 172, 181, 189, 202, 245, 254, 259, 260, 270, 272, 287, 289, 293, 300, 308, 317, 323, 341, 358, 376, 536, 546, 550, 588, 602, 612, 617, 629, 701], "L": [88, 94, 95, 95, 98, 99, 106, 110, 111, 120, 123, 124, 134, 158, 165, 173, 174, 180, 186, 191, 237, 245, 261, 268, 274, 276, 288, 290, 294, 296, 313, 319, 321, 331, 364, 374, 544, 548, 550, 568, 587, 616, 624, 627, 699]}, "dispersion_cm-1": {"(ζ, 0, 0)": {"ζ = 0": [0, 0, 0, 71, 97, 97, 108, 110, 110, 113, 118, 118, 129, 129, 131, 157, 157, 198, 207, 218, 218, 247, 249, 257, 257, 269, 269, 285, 285, 288, 308, 308, 330, 330, 330, 372, 546, 546, 551, 584, 584, 619, 619, 622, 712], "ζ = 1/4*": [47, 50, 85, 87, 101, 102, 107, 111, 111, 114, 122, 129, 130, 136, 137, 158, 164, 188, 202, 220, 234, 242, 255, 257, 265, 274, 279, 286, 291, 298, 305, 314, 322, 325, 358, 368, 541, 545, 552, 589, 591, 617, 618, 621, 708], "ζ = 1/2": [82, 83, 88, 93, 93, 96, 107, 108, 110, 113, 129, 141, 143, 156, 163, 163, 172, 181, 189, 202, 245, 254, 259, 260, 270, 272, 287, 289, 293, 300, 308, 317, 323, 341, 358, 376, 536, 546, 550, 588, 602, 612, 617, 629, 701]}, "(ζ, ζ, 0)": {"ζ = 0": [0, 0, 0, 71, 97, 97, 108, 110, 110, 113, 118, 118, 129, 129, 131, 157, 157, 198, 207, 218, 218, 247, 249, 257, 257, 269, 269, 285, 285, 288, 308, 308, 330, 330, 330, 372, 546, 546, 551, 584, 584, 619, 619, 622, 712], "ζ = 1/3*": [89, 89, 93, 93, 93, 94, 112, 112, 113, 133, 135, 135, 140, 140, 145, 168, 176, 176, 216, 217, 217, 257, 262, 262, 277, 277, 284, 284, 290, 308, 313, 314, 314, 346, 369, 369, 547, 552, 552, 575, 575, 625, 625, 632, 699], "ζ = 1/2": [82, 83, 88, 93, 93, 96, 107, 108, 110, 113, 129, 141, 143, 156, 163, 163, 172, 181, 189, 202, 245, 254, 259, 260, 270, 272, 287, 289, 293, 300, 308, 317, 323, 341, 358, 376, 536, 546, 550, 588, 602, 612, 617, 629, 701]}, "(0, 0, ζ)": {"ζ = 0": [0, 0, 0, 71, 97, 97, 108, 110, 110, 113, 118, 118, 129, 129, 131, 157, 157, 198, 207, 218, 218, 247, 249, 257, 257, 269, 269, 285, 285, 288, 308, 308, 330, 330, 330, 372, 546, 546, 551, 584, 584, 619, 619, 622, 712], "ζ = 1/4*": [33, 33, 60, 64, 81, 81, 96, 96, 106, 119, 121, 121, 128, 131, 131, 158, 158, 185, 217, 221, 221, 245, 255, 262, 262, 270, 270, 283, 283, 286, 308, 308, 330, 330, 334, 366, 539, 539, 555, 591, 591, 617, 617, 625, 712], "ζ = 1/2": [48, 52, 52, 70, 70, 72, 72, 100, 107, 123, 123, 123, 125, 132, 132, 159, 159, 166, 224, 224, 232, 235, 262, 266, 266, 270, 270, 281, 281, 283, 308, 308, 330, 330, 349, 352, 534, 534, 559, 598, 598, 614, 614, 628, 712]}}, "density_of_states": {"bin_width_cm-1": 40, "percent_of_modes": [0, 3, 19, 11, 8, 5, 12, 13, 6, 3, 0, 0, 0, 7, 4, 7, 0, 2]}, "mean_frequency_cm-1": 281, "mean_frequency_by_element_cm-1": {"Ba": 110, "Mg": 273, "Pt": 191, "O": 359}, "debye_temperature_of_the_mean_frequency_K": 539, "widest_gap_cm-1": 158, "branch_groups": [{"branches": 36, "range_cm-1": [0, 376], "kinetic_energy_percent": {"O": 51, "Ba": 25, "Pt": 16}}, {"branches": 3, "range_cm-1": [534, 561], "kinetic_energy_percent": {"O": 94}}, {"branches": 2, "range_cm-1": [568, 602], "kinetic_energy_percent": {"O": 96}}, {"branches": 3, "range_cm-1": [612, 632], "kinetic_energy_percent": {"O": 96}}, {"branches": 1, "range_cm-1": [699, 712], "kinetic_energy_percent": {"O": 96}}], "zero_point_energy_meV_per_atom": 52.3, "vibrational_free_energy_meV_per_atom": {"50 K": 52, "100 K": 50, "200 K": 37, "298 K": 15, "600 K": -89, "1000 K": -285}, "vibrational_entropy_J_per_K_mol_atoms": {"50 K": 1.9, "100 K": 7.2, "200 K": 17.1, "298 K": 24.9, "600 K": 40.6, "1000 K": 53.0}, "isochoric_heat_capacity_J_per_K_mol_atoms": {"50 K": 4.5, "100 K": 10.9, "200 K": 17.8, "298 K": 20.8, "600 K": 23.7, "1000 K": 24.5}, "isochoric_specific_heat_at_298_K_J_per_g_K": 0.322, "mean_on_site_force_constant_N_per_m": {"Ba": 105, "Mg": 109, "Pt": 604, "O": 152}, "rms_displacement_along_one_axis_at_298_K_Å": {"Ba": 0.074, "Mg": 0.075, "Pt": 0.051, "O": 0.102}, "rms_displacement_along_one_axis_at_0_K_Å": {"Ba": 0.035, "Mg": 0.052, "Pt": 0.025, "O": 0.063}, "rms_displacement_by_axis_at_298_K_Å": {"Ba": {"c": 0.074, "perpendicular to c": 0.074}, "Mg": {"c": 0.075, "perpendicular to c": 0.076}, "Pt": {"c": 0.05, "perpendicular to c": 0.051}, "O": {"c": 0.101, "perpendicular to c": 0.103}}}, "ground_state": {"method": "r²SCAN", "program": "dft", "energy_above_hull_meV_per_atom": 51, "magnetic_order": "ferromagnetic"}, "notes_on_the_results": {"notes": ["The zone's boundary is listed only where a wave doubles the cell. The softest mode there has 100% of its kinetic energy on O, and moves the atoms mostly perpendicular to c. O moves furthest.", "It's calculated as a metal, without LO–TO splitting, so if the real crystal has a gap, the top of each band of modes may be too low.", "The forces are those of its calculated ferromagnetic order at 0 K.", "The remaining notes are on the crystal's structure and ground state.", "The crystal lies 51 meV per atom above another structure of this formula, one built by analogy with a form of Ba₃MgIr₂O₉, in space group P6_3/mmc.", "The Pt ions lie on a symmetry axis and, by a rough count from the net moment, may have their d level partly filled. Uniform strains that split it led to no clearly lower state, but no run started from a Jahn–Teller distortion that alternates from ion to ion. So r²SCAN could have missed a gap that needs such a distortion, or an order of the orbitals or charges.", "The ground state's Fermi level lies about 0.3 eV below a gap of about 0.5 eV, with 2 holes between them for every 15 atoms.", "The moments vanish in a run with spin–orbit coupling, so the magnetic order that is given may exist only without it."]}, "run_times": {"this_property": ["r²SCAN single point, 61 runs (spin-polarised): from 23 s (15 atoms, 288 k-points) to 7.9 min (30 atoms, 400 k-points) on 16 vCPUs, summing to 2.1 h.", "phonopy, phonon spectrum and thermal properties from given force constants (15 atoms): 3 s on 4 vCPUs (Intel Xeon).", "phonopy, phonon density of states from given force constants (15 atoms): 2 s on 4 vCPUs (Intel Xeon).", "phonopy, phonon dispersion from given force constants (15 atoms): 3 s on 4 vCPUs (Intel Xeon).", "Together these used 34 vCPU-hours."]}}